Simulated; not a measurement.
{"material": "amorphous SiO₂/largely crystalline HfO₂ with an oxide layer of 75% Ti and 25% Lu", "family": "dipole layers between amorphous silica and largely crystalline hafnia", "design": {"dopant": "Ti", "codopant": "Lu", "share": 25}, "added_cations_1e14_per_cm2": {"Lu": 1.81, "Ti": 5.44}, "method": "Learned potentials made this structure. NEP89 quenched the two films, and PET-MAD relaxed them, and then, with every mass set to 25 u, melted the middle of the stack at 5000 K, held it at 3200 K for 4.5 ps, cooled it to 1400 K in 9 ps and then to 100 K, and relaxed it. r²SCAN at 500 eV (PAW, Γ point, dipole correction) then relaxed it for up to 12 steps, towards 0.12 eV/Å. Atoms tagged 0 stayed where the potentials put them, and those tagged 2 moved as one body. The undoped stacks' and crystalline oxides' values were calculated beforehand in the DFT code, with the same PAW files. A threshold shift is the vacuum step of a blank, which is the same stack with a layer of HfO₂, less this stack's.", "check_against_measurements": "This method missed its check: for six elements, differences between mean shifts were 0.32 V off, where 0.25 was allowed and predicting no change gives 0.44. That supports a large change's direction, and not its size. The other quantities are unchecked. No measured shift was compared for Lu. Measured with Ti alone, in other stacks: about +0.25 V for 1 nm of its oxide (Maeng et al., Applied Physics Letters 96, 082905, 2010).", "limits": "There is no silicon channel, gate metal or fixed charge, and the layer was put at the interface by hand. The potentials have no explicit long-range electrostatics. PET-MAD's energies favour large dipoles more than r²SCAN's do, so it probably exaggerates differences between layers. The slab's free faces can set its gap. The melt's height is fixed by an assumed volume for each oxide, which the added thickness mostly repeats.", "note": "This is one small glass. Its step scatters from glass to glass by 0.6 to 1.2 V, depending on the layer, so only the mean of many is a prediction. A state's shares are as the DFT code divides it among the atoms, and another division would give other shares.", "zero_of_the_shifts": "The blank only adds HfO₂ to HfO₂, which should shift nothing, yet its vacuum step lies 0.26 ± 0.05 V from that of the stack with no layer, for an unknown cause. So the zero of these shifts is unsure by about that much, and those from the blank were mostly more negative than the measured ones. This layer's mean shift is negative from the blank and positive from the stack with no layer, so the calculation doesn't show which way it moves a threshold.", "threshold_shift_of_all_cells_V": {"mean": -0.099, "standard_error": 0.064, "cells": 126, "mean_from_the_stack_with_no_layer": 0.167}, "r2SCAN": {"vacuum_step_hafnia_less_silica_eV": -0.527, "slab_gap_eV": 2.72, "highest_filled_state_shares": {"O": 0.95, "Si": 0.0, "Hf": 0.05, "Ti": 0.0, "Lu": 0.0}, "lowest_empty_state_shares": {"O": 0.19, "Si": 0.01, "Hf": 0.01, "Ti": 0.79, "Lu": 0.0}, "threshold_shift_V": -1.302, "largest_force_left_eV_per_angstrom": 0.622, "dopants": {"Lu": {"effective_coordination_number": 6.43, "oxygen_bond_angstrom": 2.27, "share_of_its_oxygens_on_Si": 0.42, "share_of_its_oxygens_on_Hf": 0.67}, "Ti": {"effective_coordination_number": 3.95, "oxygen_bond_angstrom": 1.838, "share_of_its_oxygens_on_Si": 0.64, "share_of_its_oxygens_on_Hf": 0.18}}, "Si_O_Si_bridges": 36, "oxygens_on_one_Si": 24, "O_O_bonds": 0}, "structure_from_the_learned_potentials": {"cell_angstrom": [10.5, 10.5, 29.0], "elements": "O O Si O O Si O O O O Si Si O Si O O Si Si Si O Si O O O Si Si O O O O Si Si O O O O Si O O O O O Si O Si Si O Si O O O O Si O O O O O O O O Si O Si Si Si O O Si O O O O O Hf O O O O O O Hf Hf Hf Hf O Hf Hf O O O O O O O Hf O Hf O O O O O O Hf O Hf Hf O O Hf O Hf O O O O O Hf Hf Hf O O Hf O O O Hf O O O Hf Hf O O Hf O O O O Hf Hf O O Ti Ti O O O O O O O O O O O Lu O Ti O Ti O Ti O Lu Ti", "tags": "10011100110111100111001010010100011010000001010000110001011001111111010121122121211112211111222221211221122211222122111111112222111221221211222211111111111111111111111", "positions_angstrom": [[3.982, 8.07, 18.113], [4.109, 6.675, 7.408], [1.584, 4.051, 7.932], [6.482, 7.826, 17.88], [7.797, 9.498, 14.621], [2.222, 5.691, 10.516], [2.352, 7.379, 5.655], [8.678, 5.124, 7.549], [3.448, 1.775, 10.22], [10.481, 0.939, 13.934], [1.629, 8.667, 6.376], [3.523, 7.051, 14.929], [6.842, 5.756, 19.233], [9.383, 10.115, 10.576], [5.259, 3.652, 10.686], [1.655, 8.47, 8.002], [7.398, 9.168, 8.464], [7.496, 4.661, 18.237], [0.064, 0.194, 16.982], [0.104, 9.236, 10.052], [3.836, 0.393, 6.233], [2.869, 3.189, 7.464], [1.667, 7.197, 10.265], [0.127, 3.354, 7.767], [1.538, 8.656, 9.582], [7.943, 5.652, 6.185], [7.91, 9.407, 5.364], [2.173, 6.099, 14.703], [6.96, 10.434, 7.544], [9.714, 1.19, 10.31], [5.672, 6.67, 7.828], [6.789, 10.482, 5.924], [5.194, 10.15, 5.683], [7.945, 9.622, 9.903], [6.535, 3.819, 13.75], [5.534, 3.272, 6.59], [7.902, 2.809, 13.6], [0.074, 8.82, 5.888], [6.182, 8.06, 8.524], [6.534, 6.389, 6.497], [7.602, 4.289, 5.312], [2.514, 9.981, 5.981], [3.943, 3.288, 6.234], [2.678, 9.777, 9.888], [9.007, 8.393, 6.09], [0.948, 1.868, 14.798], [3.984, 0.674, 7.839], [2.973, 6.073, 6.402], [8.116, 2.613, 7.215], [3.692, 1.853, 5.479], [4.263, 7.154, 13.491], [1.698, 4.519, 9.512], [9.042, 3.619, 8.063], [3.614, 4.779, 5.58], [7.008, 1.477, 5.279], [5.099, 1.446, 12.32], [8.846, 6.849, 5.538], [8.716, 2.98, 12.21], [7.216, 1.547, 10.721], [8.65, 8.45, 7.689], [5.913, 5.393, 8.796], [3.779, 0.376, 9.428], [8.735, 3.516, 9.643], [8.613, 2.331, 10.724], [5.324, 5.234, 10.32], [4.297, 2.534, 11.365], [5.401, 2.0, 15.82], [3.824, 5.826, 10.345], [7.038, 2.917, 6.049], [2.72, 8.449, 15.34], [1.665, 5.462, 7.153], [9.104, 4.467, 18.032], [0.465, 5.968, 23.714], [4.173, 4.262, 17.994], [0.04, 6.045, 18.545], [8.105, 7.71, 21.706], [5.385, 0.714, 21.901], [6.874, 5.269, 16.8], [8.15, 2.458, 23.66], [9.208, 9.386, 20.087], [0.46, 2.469, 23.72], [5.475, 9.556, 18.538], [7.972, 7.641, 19.628], [7.857, 5.259, 15.082], [2.518, 7.768, 19.541], [0.458, 9.471, 23.721], [6.858, 4.209, 23.287], [5.042, 6.278, 17.972], [6.784, 9.288, 19.961], [1.345, 7.331, 17.73], [0.02, 8.447, 13.772], [4.013, 6.036, 19.826], [8.106, 4.207, 21.702], [8.15, 9.455, 23.666], [5.385, 4.214, 21.897], [1.608, 7.72, 23.292], [0.135, 0.716, 21.904], [8.118, 0.516, 19.686], [2.855, 7.726, 21.705], [4.073, 9.603, 20.078], [1.132, 4.313, 18.117], [8.105, 0.706, 21.708], [5.385, 7.717, 21.899], [6.216, 0.972, 19.058], [10.308, 2.742, 18.43], [0.133, 7.719, 21.905], [4.27, 2.465, 22.186], [6.856, 7.71, 23.29], [0.269, 1.78, 16.338], [6.89, 3.207, 18.357], [1.606, 0.719, 23.295], [8.155, 5.954, 23.661], [9.521, 2.464, 22.189], [4.972, 9.902, 15.145], [5.709, 2.462, 23.714], [2.901, 9.471, 23.665], [1.47, 2.235, 19.408], [3.994, 2.476, 19.885], [2.722, 4.275, 19.511], [5.111, 2.393, 18.117], [3.214, 10.277, 16.036], [3.984, 0.553, 17.807], [1.132, 3.384, 14.271], [2.578, 0.523, 19.611], [2.856, 4.217, 21.701], [2.906, 5.969, 23.656], [2.903, 2.472, 23.663], [9.523, 5.963, 22.188], [9.126, 7.533, 17.987], [9.966, 9.514, 16.072], [9.22, 2.318, 20.022], [9.519, 9.466, 22.192], [6.854, 0.709, 23.292], [1.588, 10.362, 17.375], [5.712, 5.963, 23.711], [4.273, 5.966, 22.183], [9.368, 6.194, 20.134], [0.135, 4.214, 21.903], [2.446, 1.202, 14.934], [9.313, 6.438, 15.616], [1.61, 4.217, 23.29], [4.268, 9.466, 22.19], [5.708, 9.462, 23.718], [2.856, 0.723, 21.708], [2.385, 4.5, 13.624], [5.939, 7.317, 12.793], [8.925, 9.978, 12.101], [7.298, 1.351, 13.872], [6.149, 6.108, 11.416], [3.514, 3.224, 12.616], [1.856, 5.241, 12.039], [5.192, 10.363, 10.052], [1.504, 9.443, 19.838], [4.5, 6.517, 16.06], [1.523, 5.997, 19.944], [6.96, 10.194, 16.968], [8.781, 3.517, 14.755], [0.679, 7.552, 15.605], [3.908, 4.103, 14.822], [6.263, 0.167, 11.449], [7.005, 6.821, 14.185], [6.531, 0.247, 15.296], [9.55, 0.745, 18.109], [4.934, 2.869, 14.21], [6.179, 9.034, 12.302], [7.97, 8.217, 16.343], [9.506, 9.83, 13.833]]}, "structure_after_r2SCAN": {"cell_angstrom": [10.5, 10.5, 29.0], "elements": "O O Si O O Si O O O O Si Si O Si O O Si Si Si O Si O O O Si Si O O O O Si Si O O O O Si O O O O O Si O Si Si O Si O O O O Si O O O O O O O O Si O Si Si Si O O Si O O O O O Hf O O O O O O Hf Hf Hf Hf O Hf Hf O O O O O O O Hf O Hf O O O O O O Hf O Hf Hf O O Hf O Hf O O O O O Hf Hf Hf O O Hf O O O Hf O O O Hf Hf O O Hf O O O O Hf Hf O O Ti Ti O O O O O O O O O O O Lu O Ti O Ti O Ti O Lu Ti", "tags": "10011100110111100111001010010100011010000001010000110001011001111111010121122121211112211111222221211221122211222122111111112222111221221211222211111111111111111111111", "positions_angstrom": [[4.575, 7.93, 18.253], [4.109, 6.675, 7.408], [1.584, 4.051, 7.932], [7.053, 7.702, 18.147], [8.129, 9.002, 14.493], [2.307, 5.671, 10.542], [2.352, 7.379, 5.655], [8.678, 5.124, 7.549], [3.567, 1.76, 10.263], [10.845, 0.985, 13.955], [1.629, 8.667, 6.376], [4.102, 7.016, 15.043], [7.37, 5.438, 19.076], [9.446, 10.052, 10.566], [5.413, 3.584, 10.681], [1.655, 8.47, 8.002], [7.398, 9.168, 8.464], [8.08, 4.596, 17.895], [0.427, 0.217, 16.824], [0.093, 9.119, 9.978], [3.836, 0.393, 6.233], [2.869, 3.189, 7.464], [1.815, 7.195, 10.262], [0.127, 3.354, 7.767], [1.573, 8.635, 9.578], [7.943, 5.652, 6.185], [7.91, 9.407, 5.364], [2.65, 6.226, 14.767], [6.96, 10.434, 7.544], [9.738, 1.124, 10.246], [5.672, 6.67, 7.828], [6.789, 10.482, 5.924], [5.194, 10.15, 5.683], [7.972, 9.582, 9.917], [6.628, 3.385, 13.846], [5.534, 3.272, 6.59], [8.096, 2.654, 13.646], [0.074, 8.82, 5.888], [6.182, 8.06, 8.524], [6.534, 6.389, 6.497], [7.602, 4.289, 5.312], [2.514, 9.981, 5.981], [3.943, 3.288, 6.234], [2.624, 9.837, 9.882], [9.007, 8.393, 6.09], [1.329, 1.946, 14.759], [3.984, 0.674, 7.839], [2.973, 6.073, 6.402], [8.116, 2.613, 7.215], [3.692, 1.853, 5.479], [4.838, 7.005, 13.589], [1.732, 4.535, 9.513], [9.042, 3.619, 8.063], [3.614, 4.779, 5.58], [7.008, 1.477, 5.279], [5.25, 1.337, 12.296], [8.846, 6.849, 5.538], [8.723, 2.851, 12.16], [7.227, 1.445, 10.61], [8.65, 8.45, 7.689], [5.913, 5.393, 8.796], [3.788, 0.369, 9.431], [8.738, 3.476, 9.634], [8.616, 2.244, 10.67], [5.406, 5.16, 10.317], [4.463, 2.489, 11.41], [5.301, 1.754, 15.918], [3.912, 5.733, 10.408], [7.038, 2.917, 6.049], [3.476, 8.479, 15.469], [1.665, 5.462, 7.153], [9.696, 4.365, 17.966], [1.03, 5.89, 23.785], [4.681, 4.174, 18.045], [0.625, 5.963, 18.594], [8.67, 7.632, 21.776], [5.949, 0.636, 21.971], [7.789, 5.591, 16.556], [8.714, 2.38, 23.731], [9.788, 9.3, 20.138], [1.024, 2.39, 23.79], [6.003, 9.462, 18.618], [8.58, 7.594, 19.697], [8.76, 5.349, 14.84], [3.073, 7.727, 19.599], [1.022, 9.393, 23.791], [7.422, 4.131, 23.358], [5.58, 6.154, 18.091], [7.369, 9.298, 20.015], [1.932, 7.268, 17.813], [0.7, 8.733, 13.82], [4.587, 5.911, 19.937], [8.67, 4.129, 21.773], [8.714, 9.376, 23.737], [5.949, 4.136, 21.968], [2.172, 7.642, 23.362], [0.699, 0.638, 21.974], [8.688, 0.442, 19.758], [3.42, 7.647, 21.775], [4.639, 9.522, 20.18], [1.702, 4.225, 18.218], [8.67, 0.628, 21.778], [5.949, 7.639, 21.97], [6.873, 0.955, 18.892], [10.865, 2.658, 18.482], [0.697, 7.641, 21.975], [4.834, 2.387, 22.257], [7.42, 7.632, 23.361], [0.707, 1.828, 16.335], [7.34, 3.205, 17.56], [2.17, 0.641, 23.365], [8.719, 5.876, 23.731], [10.085, 2.385, 22.26], [5.271, 9.998, 14.634], [6.273, 2.384, 23.785], [3.465, 9.392, 23.736], [2.018, 2.137, 19.455], [4.583, 2.381, 19.924], [3.289, 4.194, 19.59], [5.617, 2.295, 18.02], [3.82, 10.497, 15.906], [4.374, 0.415, 17.897], [1.394, 3.51, 14.335], [3.208, 0.519, 19.735], [3.421, 4.139, 21.772], [3.47, 5.891, 23.726], [3.468, 2.394, 23.734], [10.087, 5.885, 22.259], [9.72, 7.479, 18.025], [10.05, 9.626, 16.027], [9.751, 2.259, 20.058], [10.083, 9.388, 22.263], [7.419, 0.631, 23.362], [1.915, 10.127, 16.78], [6.277, 5.885, 23.782], [4.837, 5.888, 22.254], [9.911, 6.103, 20.17], [0.699, 4.136, 21.974], [2.881, 1.387, 14.795], [10.087, 6.592, 15.464], [2.175, 4.138, 23.36], [4.833, 9.388, 22.261], [6.272, 9.384, 23.789], [3.42, 0.645, 21.779], [2.646, 4.631, 13.682], [6.396, 7.188, 12.687], [9.217, 9.892, 12.125], [7.91, 1.1, 14.046], [6.341, 6.022, 11.304], [3.708, 3.233, 12.647], [1.979, 5.274, 12.087], [5.168, 10.212, 9.989], [2.094, 9.453, 19.635], [5.085, 6.419, 16.15], [2.086, 5.935, 20.007], [7.062, 9.844, 16.77], [9.13, 3.433, 14.61], [1.342, 7.938, 15.786], [4.116, 4.11, 14.864], [6.294, 0.043, 11.328], [7.686, 6.502, 13.727], [6.968, -0.196, 15.013], [10.099, 0.673, 18.134], [4.943, 2.721, 14.3], [6.493, 8.943, 12.159], [8.416, 7.987, 16.447], [9.886, 9.833, 13.849]]}, "run_times": ["melt and quench of 2 cells with the learned potential PET-MAD, 64 runs (167 atoms): 2,076 to 5,847 s each on 4 vCPUs (AMD EPYC, Intel Xeon).", "r²SCAN relaxation, 128 runs (167 atoms): 122 to 1,165 s each on 16 vCPUs (AMD EPYC, Intel Xeon).", "HSE06 single point, 4 runs (167 atoms): 754 to 1,381 s each on 16 vCPUs (Intel Xeon)."]}